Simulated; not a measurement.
{"formula": "GdBiSe3", "space_group": "R3m", "property": "effective masses", "method": {"name": "r²SCAN+rVV10 without spin–orbit coupling or phonons, as the bare bands' conductivity masses, averaged over each edge's carriers at 300 K", "program": "The DFT code and BoltzTraP2 26.3.1", "known_error": "We have no test on magnets, whose masses depend strongly on the functional."}, "notes": ["A carrier's mass is the harmonic mean over directions.", "The distance to the next band is the least at one k-point, among the states within 0.1 eV of the edge.", "The moments are held in their order, which a real crystal may have lost at 300 K. Another order, even of nearly the same energy, can halve or double a heavy mass.", "The magnetic cell is 4 times as large as the crystal's primitive cell. That folds the bands, so the next band can be the same one, brought from another wavevector.", "The remaining notes are on the crystal's structure and ground state.", "Without spin–orbit coupling, the gap in r²SCAN+rVV10 of a compound of Pb, Bi or Po can be far wider than the real one, as it is in PbTe and Bi₂Te₃.", "With spin–orbit coupling a gap in r²SCAN+rVV10 is usually too narrow, so it needn't be nearer the real one than the gap without.", "r²SCAN+rVV10 can choose the wrong magnetic order, or give one to a crystal that really has none."], "caution": "Some of these results are doubtful; see the notes after them.", "values": {"electron_mass_mₑ": 0.44, "electron_masses_by_direction_mₑ": {"in the ab plane": 0.33, "along c": 1.2}, "electron_density_of_states_mass_mₑ": 0.46, "effective_density_of_conduction_states_at_300_K_per_cm3": 7.8e+18, "distance_to_the_next_conduction_band_of_its_spin_eV": 0.65, "hole_mass_mₑ": 0.91, "hole_masses_by_direction_mₑ": {"in the ab plane": 1.1, "along c": 0.65}, "hole_density_of_states_mass_mₑ": 1.6, "effective_density_of_valence_states_at_300_K_per_cm3": 4.9e+19, "distance_to_the_next_valence_band_of_its_spin_eV": 0.41}, "structure": {"cell": {"a": 4.152, "c": 29.1}, "sites": [["Gd", "3a", 0, 0, 0], ["Bi", "3a", 0, 0, 0.201], ["Se", "3a", 0, 0, 0.3819], ["Se", "3a", 0, 0, 0.6041], ["Se", "3a", 0, 0, 0.8156]], "relaxed_in": "r²SCAN+rVV10", "starting_structure": "a calculated one, made by putting other elements into a structure from the Materials Project or the Crystallography Open Database and relaxing it with the learned potential PET-OMat"}, "ground_state": {"method": "r²SCAN+rVV10", "program": "dft", "energy_above_hull_meV_per_atom": 54, "magnetic_order": "antiferromagnetic"}, "notes_on_the_results": {"notes": ["Spin–orbit coupling, which is left out, takes much of r²SCAN+rVV10's gap, so the real masses may be far from these, and even several times lighter.", "The remaining notes are on the crystal's structure and ground state.", "The ground state's band edges weren't searched for again with spin–orbit coupling, so its gap with that may be too wide."]}, "run_times": {"this_property": ["r²SCAN+rVV10 single point with band energies, 7 runs (20 atoms, 128 k-points, spin-polarised): from 66 s (bands at 32 k-points) to 11 min (bands at 320 k-points) on 16 vCPUs (Intel Xeon), summing to 38 min.", "BoltzTraP2, band interpolation and Boltzmann transport (20 atoms, 8 bands, 550 irreducible k-points): 21 s on 4 vCPUs (AMD EPYC).", "Together these used 10 vCPU-hours."]}}